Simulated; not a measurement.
{"property": "binding energies and charge levels of a defect pair", "host": "β-Ga₂O₃", "formula": "Ga2O3", "space_group": "C2/m", "defect": "Cl on a site of O next to Zn on a site of Ga", "symbol": "Cl_O–Zn_Ga", "method": "The defects' values and the gaps are calculated by DFT, and not measured. The main ones are the hybrid HSE06's, with PBE0's and r²SCAN's beside them where those were obtained. The program is the DFT code, a plane-wave PAW code, at 420 eV, with one mean-value k-point in each supercell. In every functional the cell is held at r²SCAN's lattice, and the host's sites and the distances between them are r²SCAN's. At each charge r²SCAN relaxed many starts in the small cell (sites, bonds made or broken, spins and random moves), and the best of those in the main cell. HSE06 then relaxed the best few at the charges that might be stable, with further starts where a carrier might settle on one atom. PBE0, whose gap is wider, relaxed HSE06's lowest states again. Charged cells have Kumagai and Oba's correction (Phys. Rev. B 89, 195205), by our own code, with the static permittivity. Band edges are the perfect crystal's in the same functional, a hybrid's from a coarse mesh plus r²SCAN's change to a fine one, and they aren't shifted to the measured gap. As a check of the size, r²SCAN's lowest structures were relaxed again in the large cell. There is no spin–orbit coupling, dispersion term or vibrational energy. Each run's spin is collinear and fixed. Open shells with no net spin were tried only on dangling bonds in a covalent crystal, or where some moments had turned over by themselves. Holes on separate anions were mostly tried only with parallel spins, so their net spin is undecided.", "known_error": "Against 60 measured levels of pairs, most of them in Si and none a deep one in an oxide, this method's HSE06 missed by 0.09 eV on average and by at most 0.42, so close levels or spins may be in the wrong order, and 14 of the 60 came out metastable or at or beyond a band's edge. Against 18 measured binding energies HSE06 missed by 0.21 eV on average and by at most 0.74, nearly always binding too strongly. Other functionals' values weren't checked against measurements. Levels in wide-gap oxides and nitrides are probably less sure, since they move with the share of exact exchange. The large cell moved about 95% of r²SCAN's levels and bindings by 0.09 eV or less, though it tends to move a layered host's further. Searching 61 defects again, with three times the random moves, found a lower state in HSE06 for 5 of them, by 0.2 to 0.5 eV, and at 7 of 183 stable charges.", "definitions": "The two parts are nearest neighbours of their kinds of site, and an interstitial lies beside its partner or on an atom beside it. A binding energy is the separate parts' energy less the pair's, so it's positive where they attract. At a fixed charge the parts share it in the cheapest way that their counted states allow, which may leave a hole (h⁺) or an electron (e⁻) to the crystal. At a given Fermi level each has its own stable charge, and electrons come and go at that level. A neutral defect is the lowest of its neutral state and its charged ones with their carriers given to the crystal, at the band's edge or self-trapped. Each charge has the lowest sites, shape and spin that were found for it, so a level may join states on unlike sites. Levels are thermodynamic. Stable charges, structures and unlabelled values are HSE06's. A level at or just beyond an edge is of a localised state, and may lie inside the real gap, above all where HSE06's is too narrow. Another functional's values are for the same charges, from its own valence band, and may lie outside its own gap. They're left out where no such state was obtained in it, or its lowest isn't counted. A state isn't counted if a carrier has over 30% of its weight spread on the far half of the atoms, so shallow, hydrogen-like levels are missing, and such a donor or acceptor shows as charged across the gap. Nor is one in which the host breaks down at an extreme charge, by joining its anions with more holes than the parts bring or by further atoms leaving their sites, though most that have a milder charge's shape do count, as do most pairs with v_O at +2. Such states weren't searched in full. A state's energy is its cell's less the perfect cell's, with its electrons exchanged at the valence band's top and no reservoir for its atoms. Its nearest atoms are in Å from its middle. An atom's moment is the spin in its share of the cell, which can be a neighbour's dangling bond's. A small v is a vacancy.", "band_gap_eV": {"HSE06": 4.18, "PBE0": 4.9, "r2SCAN": 3.03}, "binding_energies": {"at_fixed_charge": [{"reaction": "Cl_O(+1) + Zn_Ga(+1) → Cl_O–Zn_Ga(+2)", "binding_eV": {"HSE06": 0.18, "PBE0": 0.19}}, {"reaction": "Cl_O(+1) + Zn_Ga(0) → Cl_O–Zn_Ga(+1)", "binding_eV": {"HSE06": 0.54, "PBE0": 0.53, "r2SCAN": 0.58, "r2SCAN_in_the_large_cell": 0.6}}, {"reaction": "Cl_O(+1) + Zn_Ga(-1) → Cl_O–Zn_Ga(0)", "binding_eV": {"HSE06": 0.99, "PBE0": 0.99, "r2SCAN": 1.02, "r2SCAN_in_the_large_cell": 1.02}}], "by_fermi_level_in_HSE06": [{"fermi_level": "the host's own trapped hole's", "reaction": "Cl_O(+1) + Zn_Ga(+1) → Cl_O–Zn_Ga(+2)", "binding_eV": {"HSE06": 0.18}}, {"fermi_level": "mid-gap", "reaction": "Cl_O(+1) + Zn_Ga(-1) → Cl_O–Zn_Ga(0)", "binding_eV": {"HSE06": 0.99}}, {"fermi_level": "the conduction band's bottom", "reaction": "Cl_O(+1) + Zn_Ga(-1) → Cl_O–Zn_Ga(0)", "binding_eV": {"HSE06": 0.99}}], "between_neutral_defects_in_HSE06": {"binding_eV": {"HSE06": 4.2}, "with_their_carriers_in_the_crystal": ["Cl_O(+1)"]}, "further_apart_in_r2SCAN": {"charge": 0, "about": "Some pairings beyond nearest neighbours, on the nearest pair's kinds of site, each relaxed once at its spin, with no search. A negative energy means that it's bound more strongly.", "pairings": [{"sites_apart_Å": 3.3, "energy_above_the_nearest_pair_eV": {"r2SCAN": 0.65}}, {"sites_apart_Å": 3.3, "energy_above_the_nearest_pair_eV": {"r2SCAN": 0.66}}, {"sites_apart_Å": 3.55, "energy_above_the_nearest_pair_eV": {"r2SCAN": 0.62}}, {"sites_apart_Å": 4.29, "energy_above_the_nearest_pair_eV": {"r2SCAN": 0.65}}, {"sites_apart_Å": 4.49, "energy_above_the_nearest_pair_eV": {"r2SCAN": 0.7}}]}}, "stable_charges_in_HSE06": [2, 1, 0], "charge_transition_levels": [{"transition": "(+2/+1)", "above_valence_band_eV": {"HSE06": 0.32, "PBE0": 0.71}, "below_conduction_band_in_HSE06_eV": 3.87}, {"transition": "(+1/0)", "above_valence_band_eV": {"HSE06": 0.52, "PBE0": 0.91, "r2SCAN": -0.04, "r2SCAN_in_the_large_cell": -0.01}, "below_conduction_band_in_HSE06_eV": 3.66}], "parts_alone": {"Cl_O": {"stable_charges_in_HSE06": [1], "charge_transition_levels": []}, "Zn_Ga": {"stable_charges_in_HSE06": [1, 0, -1], "charge_transition_levels": [{"transition": "(+1/0)", "above_valence_band_eV": {"HSE06": 0.67, "PBE0": 1.05, "r2SCAN": -0.02, "r2SCAN_in_the_large_cell": -0.01}, "below_conduction_band_in_HSE06_eV": 3.51}, {"transition": "(0/-1)", "above_valence_band_eV": {"HSE06": 0.98, "PBE0": 1.36, "r2SCAN": 0.4, "r2SCAN_in_the_large_cell": 0.41}, "below_conduction_band_in_HSE06_eV": 3.21}]}}, "states": [{"method": "HSE06", "charge": 2, "stable_for_fermi_levels_eV": [0.0, 0.32], "net_spin_μB": 0, "structure": "One Cl lies 0.85 Å from a 3-fold site of O, with 1 O at 1.65 Å, 1 Ga at 2.54 Å and 1 Zn at 2.54 Å. One Zn lies 0.87 Å from a 4-fold site of Ga, with 3 O at 1.85 to 1.91 Å and 1 Cl at 2.54 Å. Those two atoms are 2.54 Å apart. Of the host's other atoms, these have drawn apart: Ga–O from 1.94 to 2.81 Å.", "energy_eV": {"HSE06": -48.52}, "of_which_Kumagai_Oba_correction_eV": 0.665, "nearest_atoms": ["Cl 0.70 -0.16 1.05", "Zn -0.70 0.16 -1.05", "O 2.10 -0.94 0.68", "O -1.45 1.76 -0.48", "O -1.48 -1.46 -0.55", "O 1.08 0.19 -1.72", "Ga -0.34 -1.55 2.91", "O -0.79 -1.30 -3.27", "O -0.78 1.66 -3.25", "O -3.11 0.20 -2.26"], "next_state_found": {"method": "HSE06", "higher_by_eV": {"HSE06": 0.12}, "net_spin_μB": 2, "structure": "One Cl lies 0.34 Å from a 3-fold site of O, with 1 Zn at 2.24 Å, 2 Ga at 2.37 Å and 5 O at 2.88 to 2.89 Å. One Zn lies 0.54 Å from a 4-fold site of Ga, with 3 O at 1.86 to 1.89 Å and 1 Cl at 2.24 Å. Those two atoms are 2.24 Å apart. Its largest moments, in μB, are 0.62 on O, 0.62 on O, 0.34 on O and 0.33 on O."}}, {"method": "HSE06", "charge": 1, "stable_for_fermi_levels_eV": [0.32, 0.52], "net_spin_μB": 1, "structure": "One Cl lies 0.34 Å from a 3-fold site of O, with 1 Zn at 2.31 Å, 2 Ga at 2.35 to 2.37 Å and 5 O at 2.88 to 2.90 Å. One Zn lies 0.61 Å from a 4-fold site of Ga, with 3 O at 1.84 to 1.93 Å and 1 Cl at 2.31 Å. Those two atoms are 2.31 Å apart. Its largest moments, in μB, are 0.64 on O and 0.32 on O.", "energy_eV": {"HSE06": -48.203}, "of_which_Kumagai_Oba_correction_eV": 0.194, "nearest_atoms": ["Cl 0.45 0.06 1.06", "Zn -0.45 -0.06 -1.06", "O -1.38 -1.62 -0.80", "O 1.20 0.05 -1.95", "O -1.29 1.68 -1.05", "Ga -0.20 1.70 2.61", "Ga -0.21 -1.63 2.59", "O -0.74 1.56 -3.32"], "next_state_found": {"method": "HSE06", "higher_by_eV": {"HSE06": 0.2}, "net_spin_μB": 1, "structure": "One Cl lies 0.46 Å from a 3-fold site of O, with 1 Zn at 2.37 Å, 2 Ga at 2.37 to 2.45 Å and 7 O at 2.72 to 3.05 Å. One Zn lies 0.62 Å from a 4-fold site of Ga, with 3 O at 1.86 to 1.91 Å and 1 Cl at 2.37 Å. Those two atoms are 2.37 Å apart. Its largest moments, in μB, are 0.84 on O."}}, {"method": "HSE06", "charge": 0, "stable_for_fermi_levels_eV": [0.52, 4.18], "net_spin_μB": 0, "structure": "One Cl lies 0.34 Å from a 3-fold site of O, with 1 Zn at 2.35 Å, 2 Ga at 2.35 Å and 5 O at 2.87 to 2.89 Å. One Zn lies 0.62 Å from a 4-fold site of Ga, with 3 O at 1.86 to 1.90 Å and 1 Cl at 2.35 Å. Those two atoms are 2.35 Å apart.", "energy_eV": {"HSE06": -47.679}, "of_which_Kumagai_Oba_correction_eV": 0, "nearest_atoms": ["Cl 0.49 0.00 1.07", "Zn -0.49 0.00 -1.07", "O -1.35 -1.63 -0.82", "O -1.35 1.64 -0.82", "O 1.19 0.00 -1.95", "Ga -0.19 1.66 2.58", "Ga -0.18 -1.67 2.59"], "next_state_found": {"method": "HSE06", "higher_by_eV": {"HSE06": 0.23}, "net_spin_μB": 0, "structure": "One Cl lies 0.38 Å from a 3-fold site of O, with 2 Ga at 2.24 to 2.39 Å, 1 Zn at 2.39 Å and 3 O at 2.85 to 2.86 Å. One Zn lies on a 6-fold site of Ga, with 5 O at 1.97 to 2.21 Å and 1 Cl at 2.39 Å. Those two atoms are 2.39 Å apart."}}], "search": {"charges_tried": [-2, -1, 0, 1, 2, 3, 4], "r2SCAN_relaxations_in_the_small_cell": 384, "r2SCAN_relaxations_in_the_main_cell": 25, "HSE06_relaxations": 16}, "host_crystal": {"lattice": "relaxed in r²SCAN", "primitive_cell_Å": ["0.0000 3.0389 0.0000", "-1.3883 0.0000 5.6397", "6.1273 -1.5195 0.0024"], "atoms_Å": ["Ga 0.7000 0.0000 1.6630", "Ga 4.0390 1.5195 3.9792", "Ga 3.9246 0.0000 1.0480", "Ga 0.8144 1.5195 4.5941", "O 1.1667 0.0000 3.4363", "O 3.5723 1.5195 2.2059", "O 2.0360 0.0000 0.3591", "O 2.7030 1.5195 5.2830", "O 5.0319 0.0000 4.2674", "O -0.2929 1.5195 1.3748"], "static_permittivity_in_r2SCAN_xx_yy_zz": [10.2, 10.4, 12.2], "supercells": {"small": {"atoms": 80, "nearest_image_Å": 9.5}, "main": {"atoms": 170, "nearest_image_Å": 12.6, "matrix": [[-2, -2, -1], [-4, 1, 0], [1, -1, -2]], "k_point": [0.23, -0.188, -0.083]}, "large": {"atoms": 340, "nearest_image_Å": 16.3}}}, "notes_on_the_results": {"notes_with_values_in_HSE06_unless_they_name_another_method": ["In HSE06 the host traps a hole by itself, 0.24 eV from the band's edge, so a further one that a defect holds no more than 0.05 eV deeper isn't counted."]}, "run_times": ["search of many r²SCAN relaxations, four at a time, in the small cell, 10 runs (80 atoms): 612 to 2,400 s each on 16 vCPUs (AMD EPYC).", "r²SCAN relaxation, in the main cell, 31 runs: 52 to 480 s each on 8 vCPUs (AMD EPYC, Intel Xeon).", "HSE06 band edges, in the primitive cell (10 atoms): 16 s on 32 vCPUs (AMD EPYC).", "r²SCAN band edges, in the primitive cell, 2 runs (10 atoms): 4 to 44 s each on 32 vCPUs (AMD EPYC).", "HSE06 relaxation, in the main cell, 17 runs: 7 to 32 s each on one H100.", "r²SCAN relaxation, in the large cell: 58 s on 32 vCPUs (AMD EPYC).", "r²SCAN relaxation, in the large cell, 4 runs: 6 to 11 s each on one H100.", "PBE0 relaxation, in the main cell, 5 runs: 6 to 10 s each on one H100.", "PBE0 band edges, in the primitive cell (10 atoms): 13 s on 32 vCPUs (AMD EPYC)."]}